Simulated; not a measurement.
{"material": "amorphous SiO₂/largely crystalline HfO₂ with an oxide layer of 50% Sn and 50% Zr", "family": "dipole layers between amorphous silica and largely crystalline hafnia", "design": {"dopant": "Zr", "codopant": "Sn", "share": 50}, "added_cations_1e14_per_cm2": {"Sn": 3.63, "Zr": 3.63}, "method": "Learned potentials made this structure. NEP89 quenched the two films, and PET-MAD relaxed them, and then, with every mass set to 25 u, melted the middle of the stack at 5000 K, held it at 3200 K for 4.5 ps, cooled it to 1400 K in 9 ps and then to 100 K, and relaxed it. r²SCAN at 500 eV (PAW, Γ point, dipole correction) then relaxed it for up to 12 steps, towards 0.12 eV/Å. Atoms tagged 0 stayed where the potentials put them, and those tagged 2 moved as one body. The undoped stacks' and crystalline oxides' values were calculated beforehand in the DFT code, with the same PAW files. A threshold shift is the vacuum step of a blank, which is the same stack with a layer of HfO₂, less this stack's.", "check_against_measurements": "This method missed its check: for six elements, differences between mean shifts were 0.32 V off, where 0.25 was allowed and predicting no change gives 0.44. That supports a large change's direction, and not its size. The other quantities are unchecked. No measured shift was compared for Sn. No measured shift was compared for Zr.", "limits": "There is no silicon channel, gate metal or fixed charge, and the layer was put at the interface by hand. The potentials have no explicit long-range electrostatics. PET-MAD's energies favour large dipoles more than r²SCAN's do, so it probably exaggerates differences between layers. The slab's free faces can set its gap. The melt's height is fixed by an assumed volume for each oxide, which the added thickness mostly repeats.", "note": "This is one small glass. Its step scatters from glass to glass by 0.6 to 1.2 V, depending on the layer, so only the mean of many is a prediction. A state's shares are as the DFT code divides it among the atoms, and another division would give other shares.", "zero_of_the_shifts": "The blank only adds HfO₂ to HfO₂, which should shift nothing, yet its vacuum step lies 0.26 ± 0.05 V from that of the stack with no layer, for an unknown cause. So the zero of these shifts is unsure by about that much, and those from the blank were mostly more negative than the measured ones. This layer's mean shift is negative from the blank and positive from the stack with no layer, so the calculation doesn't show which way it moves a threshold.", "threshold_shift_of_all_cells_V": {"mean": -0.092, "standard_error": 0.066, "cells": 121, "mean_from_the_stack_with_no_layer": 0.193}, "r2SCAN": {"vacuum_step_hafnia_less_silica_eV": -1.438, "slab_gap_eV": 2.884, "highest_filled_state_shares": {"O": 0.96, "Si": 0.0, "Hf": 0.02, "Zr": 0.0, "Sn": 0.01}, "lowest_empty_state_shares": {"O": 0.52, "Si": 0.01, "Hf": 0.04, "Zr": 0.07, "Sn": 0.36}, "threshold_shift_V": 0.522, "largest_force_left_eV_per_angstrom": 0.051, "dopants": {"Sn": {"effective_coordination_number": 4.63, "oxygen_bond_angstrom": 2.007, "share_of_its_oxygens_on_Si": 0.22, "share_of_its_oxygens_on_Hf": 0.56}, "Zr": {"effective_coordination_number": 4.63, "oxygen_bond_angstrom": 2.059, "share_of_its_oxygens_on_Si": 0.37, "share_of_its_oxygens_on_Hf": 0.53}}, "Si_O_Si_bridges": 43, "oxygens_on_one_Si": 10, "O_O_bonds": 0}, "structure_from_the_learned_potentials": {"cell_angstrom": [10.5, 10.5, 30.0], "elements": "O O O O O O O O O O Si O O Si O Si O Si Si Si O O Si O Si Si O O O O O O O O O Si Si Si Si O O O O Si Si Si Si O O O O O O Si O Si Si Si O Si Si O O O Si O O O O O O O O O Hf O O Hf O O O O Hf Hf O Hf Hf O O O O O O O Hf Hf Hf O O O Hf O O O O Hf O O O O O Hf Hf O O O O Hf O O O Hf Hf O O Hf Hf O O O Hf O Hf O O Hf Hf O Hf O Hf O O O O O Zr O Sn O O O O Sn O Zr O Sn Sn O O O O Zr O O O Zr", "tags": "111111010110011001101100110001111110100000001100101011010100010101000000212212122222111121121111122112211112221212222211212122112222211111212211111111111111111111111111", "positions_angstrom": [[0.264, 6.881, 13.7], [0.619, 4.222, 13.597], [9.666, 9.915, 11.163], [1.41, 0.523, 10.242], [10.022, 5.338, 11.49], [9.221, 2.407, 13.963], [4.453, 9.65, 7.095], [0.922, 1.569, 14.43], [8.537, 1.467, 6.647], [8.202, 7.007, 10.776], [4.652, 5.964, 12.552], [7.376, 3.233, 5.334], [0.946, 4.693, 7.336], [4.09, 2.848, 12.624], [5.79, 0.155, 10.931], [6.876, 3.673, 9.257], [5.668, 2.308, 6.859], [6.284, 0.901, 12.275], [1.648, 2.1, 10.656], [7.638, 4.477, 6.375], [7.669, 4.542, 10.35], [6.982, 2.106, 9.695], [7.037, 1.801, 6.119], [3.736, 7.984, 9.154], [0.213, 2.658, 13.379], [10.486, 10.304, 9.845], [4.227, 7.091, 6.748], [0.634, 2.072, 6.927], [2.06, 8.692, 7.229], [7.72, 8.681, 12.612], [4.259, 4.437, 12.916], [4.205, 6.148, 10.984], [7.883, 0.779, 12.416], [0.498, 2.34, 11.804], [8.662, 5.286, 13.724], [10.15, 5.696, 7.359], [7.022, 7.518, 11.742], [1.544, 3.213, 7.665], [5.978, 0.838, 9.506], [6.539, 0.26, 5.742], [0.088, 8.867, 9.061], [5.784, 6.479, 8.724], [7.687, 3.846, 7.873], [4.573, 2.698, 7.984], [5.94, 10.084, 15.016], [4.884, 7.154, 9.91], [0.469, 8.68, 7.479], [9.09, 5.178, 6.234], [5.868, 8.102, 10.765], [5.279, 3.87, 8.899], [6.462, 8.043, 20.6], [10.352, 9.984, 6.703], [3.067, 2.478, 11.388], [8.78, 9.913, 12.494], [9.738, 0.863, 8.834], [10.167, 5.492, 13.13], [5.798, 6.813, 7.117], [8.9, 5.629, 10.349], [4.536, 1.378, 8.94], [9.944, 0.983, 7.233], [3.575, 8.362, 7.565], [4.656, 0.312, 19.143], [6.461, 5.6, 6.288], [3.618, 2.136, 13.989], [6.073, 9.755, 6.958], [5.618, 2.371, 12.271], [9.519, 5.755, 8.852], [6.605, 8.215, 6.806], [3.15, 3.108, 7.324], [6.627, 10.364, 8.374], [1.504, 2.949, 9.252], [10.481, 7.232, 6.962], [4.563, 1.346, 22.849], [8.93, 8.187, 18.727], [1.06, 8.067, 24.239], [1.058, 9.321, 22.656], [2.377, 1.519, 16.831], [6.309, 5.483, 23.138], [8.058, 2.66, 18.916], [1.063, 6.596, 22.851], [6.309, 4.108, 24.609], [8.057, 9.323, 22.656], [9.81, 5.484, 23.138], [4.562, 2.816, 24.24], [2.885, 9.483, 17.805], [1.187, 3.805, 20.477], [9.736, 1.433, 19.114], [9.835, 5.233, 21.027], [8.06, 6.599, 22.848], [8.027, 5.589, 19.164], [2.776, 5.095, 21.04], [1.063, 4.07, 22.659], [9.746, 7.936, 20.984], [6.427, 0.044, 20.96], [0.284, 8.248, 15.191], [0.856, 9.217, 20.589], [2.645, 0.788, 18.64], [2.812, 1.668, 24.666], [2.81, 4.109, 24.617], [9.864, 9.71, 16.366], [8.033, 3.989, 20.488], [9.805, 1.669, 24.666], [2.812, 6.92, 24.666], [6.256, 5.275, 21.019], [0.784, 10.493, 19.05], [6.1, 6.58, 19.271], [8.809, 7.372, 15.854], [6.31, 9.36, 24.614], [8.061, 1.351, 22.84], [4.56, 6.598, 22.847], [6.166, 2.784, 20.578], [9.808, 0.233, 23.139], [4.444, 3.968, 20.586], [6.309, 6.917, 24.665], [9.81, 6.919, 24.664], [4.566, 9.322, 22.654], [4.557, 4.071, 22.658], [2.81, 0.234, 23.138], [2.774, 10.063, 20.892], [9.842, 2.76, 20.659], [1.059, 1.346, 22.856], [4.712, 9.33, 20.516], [4.562, 8.067, 24.238], [9.691, 0.056, 20.949], [2.81, 9.36, 24.607], [8.06, 2.817, 24.235], [6.349, 1.476, 19.094], [6.513, 7.769, 17.765], [8.06, 4.075, 22.653], [6.315, 1.666, 24.663], [8.059, 8.068, 24.24], [9.809, 4.111, 24.61], [6.312, 0.231, 23.138], [7.306, 0.135, 15.757], [1.051, 2.471, 18.829], [9.925, 6.512, 19.456], [8.131, 9.209, 20.473], [4.79, 5.017, 18.821], [1.06, 2.819, 24.243], [1.266, 7.366, 16.61], [2.811, 5.481, 23.143], [9.805, 9.36, 24.611], [9.842, 4.803, 16.564], [9.928, 1.974, 16.974], [4.198, 7.625, 19.513], [5.302, 2.563, 17.726], [9.354, 0.94, 15.343], [5.969, 8.468, 15.128], [8.259, 5.441, 15.624], [7.944, 0.051, 18.753], [3.044, 2.598, 20.209], [4.449, 10.299, 15.659], [2.169, 9.292, 14.786], [2.667, 7.566, 18.072], [3.908, 6.941, 13.618], [7.999, 8.814, 17.038], [0.757, 4.981, 18.86], [2.704, 0.754, 15.07], [0.831, 3.652, 17.157], [6.251, 6.367, 12.618], [2.694, 4.177, 16.717], [6.436, 4.929, 16.126], [1.291, 7.551, 19.521], [4.674, 4.274, 16.955], [9.68, 9.883, 13.839], [5.686, 0.086, 13.52], [3.961, 6.775, 16.722], [3.942, 8.071, 15.222]]}, "structure_after_r2SCAN": {"cell_angstrom": [10.5, 10.5, 30.0], "elements": "O O O O O O O O O O Si O O Si O Si O Si Si Si O O Si O Si Si O O O O O O O O O Si Si Si Si O O O O Si Si Si Si O O O O O O Si O Si Si Si O Si Si O O O Si O O O O O O O O O Hf O O Hf O O O O Hf Hf O Hf Hf O O O O O O O Hf Hf Hf O O O Hf O O O O Hf O O O O O Hf Hf O O O O Hf O O O Hf Hf O O Hf Hf O O O Hf O Hf O O Hf Hf O Hf O Hf O O O O O Zr O Sn O O O O Sn O Zr O Sn Sn O O O O Zr O O O Zr", "tags": "111111010110011001101100110001111110100000001100101011010100010101000000212212122222111121121111122112211112221212222211212122112222211111212211111111111111111111111111", "positions_angstrom": [[0.142, 6.96, 13.631], [0.509, 4.289, 13.616], [9.488, 9.935, 11.091], [1.334, 0.521, 10.325], [10.02, 5.365, 11.455], [9.085, 2.503, 13.846], [4.453, 9.65, 7.095], [0.775, 1.615, 14.328], [8.537, 1.467, 6.647], [8.157, 7.003, 10.779], [4.574, 5.971, 12.526], [7.376, 3.233, 5.334], [0.946, 4.693, 7.336], [4.0, 2.868, 12.64], [5.765, 0.13, 10.908], [6.876, 3.673, 9.257], [5.668, 2.308, 6.859], [6.149, 0.89, 12.269], [1.576, 2.118, 10.662], [7.638, 4.477, 6.375], [7.661, 4.544, 10.35], [6.978, 2.106, 9.709], [7.037, 1.801, 6.119], [3.736, 7.984, 9.154], [0.093, 2.74, 13.317], [10.436, 10.296, 9.851], [4.227, 7.091, 6.748], [0.634, 2.072, 6.927], [2.06, 8.692, 7.229], [7.643, 8.657, 12.63], [4.181, 4.455, 12.924], [4.178, 6.11, 10.945], [7.736, 0.756, 12.516], [0.396, 2.452, 11.744], [8.543, 5.362, 13.599], [10.15, 5.696, 7.359], [6.968, 7.49, 11.748], [1.544, 3.213, 7.665], [5.978, 0.838, 9.506], [6.539, 0.26, 5.742], [0.088, 8.867, 9.061], [5.784, 6.479, 8.724], [7.687, 3.846, 7.873], [4.573, 2.698, 7.984], [5.714, 10.141, 14.945], [4.866, 7.134, 9.899], [0.469, 8.68, 7.479], [9.09, 5.178, 6.234], [5.822, 8.088, 10.776], [5.279, 3.87, 8.899], [6.142, 8.137, 20.436], [10.352, 9.984, 6.703], [2.984, 2.468, 11.418], [8.662, 9.908, 12.456], [9.738, 0.863, 8.834], [10.079, 5.552, 13.09], [5.798, 6.813, 7.117], [8.88, 5.64, 10.336], [4.536, 1.378, 8.94], [9.944, 0.983, 7.233], [3.575, 8.362, 7.565], [4.349, 0.432, 18.997], [6.461, 5.6, 6.288], [3.525, 2.196, 14.023], [6.073, 9.755, 6.958], [5.516, 2.371, 12.269], [9.519, 5.755, 8.852], [6.605, 8.215, 6.806], [3.15, 3.108, 7.324], [6.627, 10.364, 8.374], [1.504, 2.949, 9.252], [10.481, 7.232, 6.962], [4.232, 1.429, 22.678], [8.674, 8.298, 18.573], [0.73, 8.15, 24.068], [0.727, 9.404, 22.485], [2.157, 1.607, 16.74], [5.979, 5.565, 22.968], [7.756, 2.754, 18.752], [0.732, 6.678, 22.68], [5.978, 4.19, 24.438], [7.726, 9.406, 22.485], [9.479, 5.567, 22.968], [4.232, 2.898, 24.07], [2.581, 9.562, 17.726], [0.864, 3.908, 20.319], [9.427, 1.527, 18.966], [9.529, 5.315, 20.858], [7.729, 6.681, 22.678], [7.718, 5.68, 19.019], [2.453, 5.184, 20.866], [0.733, 4.152, 22.488], [9.416, 8.019, 20.838], [6.112, 0.131, 20.794], [0.068, 8.344, 15.096], [0.526, 9.302, 20.422], [2.33, 0.883, 18.548], [2.481, 1.751, 24.495], [2.479, 4.192, 24.446], [9.615, 9.8, 16.259], [7.711, 4.074, 20.316], [9.475, 1.752, 24.495], [2.482, 7.002, 24.496], [5.925, 5.36, 20.852], [0.46, 10.594, 18.904], [5.78, 6.66, 19.125], [8.56, 7.47, 15.686], [5.979, 9.442, 24.443], [7.73, 1.434, 22.669], [4.23, 6.68, 22.676], [5.836, 2.875, 20.37], [9.477, 0.316, 22.969], [4.121, 4.056, 20.414], [5.978, 6.999, 24.495], [9.48, 7.002, 24.494], [4.236, 9.405, 22.483], [4.227, 4.153, 22.487], [2.479, 0.316, 22.968], [2.45, 10.157, 20.72], [9.526, 2.847, 20.505], [0.729, 1.428, 22.685], [4.401, 9.433, 20.354], [4.231, 8.15, 24.068], [9.353, 0.148, 20.778], [2.48, 9.443, 24.437], [7.73, 2.9, 24.064], [6.042, 1.571, 18.887], [6.275, 7.835, 17.641], [7.73, 4.158, 22.482], [5.984, 1.749, 24.492], [7.729, 8.15, 24.069], [9.478, 4.193, 24.439], [5.982, 0.313, 22.967], [7.084, 0.232, 15.629], [0.729, 2.582, 18.673], [9.613, 6.607, 19.3], [7.809, 9.295, 20.308], [4.494, 5.078, 18.638], [0.73, 2.902, 24.072], [0.998, 7.416, 16.519], [2.48, 5.564, 22.972], [9.475, 9.443, 24.44], [9.486, 4.893, 16.481], [9.652, 2.084, 16.807], [3.896, 7.703, 19.375], [5.047, 2.662, 17.491], [9.125, 1.02, 15.205], [5.783, 8.529, 15.094], [7.966, 5.553, 15.45], [7.623, 0.135, 18.572], [2.723, 2.683, 20.049], [4.246, 10.352, 15.62], [1.991, 9.344, 14.712], [2.378, 7.643, 17.958], [3.794, 6.977, 13.53], [7.735, 8.901, 16.886], [0.463, 5.09, 18.697], [2.519, 0.81, 15.017], [0.523, 3.777, 17.01], [6.174, 6.36, 12.63], [2.377, 4.279, 16.528], [6.125, 5.058, 15.885], [0.989, 7.636, 19.399], [4.373, 4.362, 16.753], [9.615, 9.928, 13.752], [5.432, 0.053, 13.428], [3.701, 6.844, 16.615], [3.745, 8.124, 15.124]]}, "run_times": ["melt and quench of 2 cells with the learned potential PET-MAD, 64 runs (168 atoms): 2,034 to 7,077 s each on 4 vCPUs (AMD EPYC, Intel Xeon).", "r²SCAN relaxation, 127 runs (168 atoms): 129 to 1,223 s each on 16 vCPUs (AMD EPYC, Intel Xeon).", "HSE06 single point, 4 runs (168 atoms): 592 to 696 s each on 16 vCPUs (AMD EPYC, Intel Xeon)."]}